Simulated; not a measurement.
{"formula": "YCrTaO6", "space_group": "P-31c", "property": "magnetocrystalline anisotropy and orbital moments", "method": {"name": "r²SCAN with spin–orbit coupling, in the projected form, by second variation", "program": "dft", "known_error": "Our tests hardly cover such a crystal, and so don't give its error. r²SCAN has no unique form for spins that can tilt. On 60 random magnets with small cells, in the DFT code but with older PAW data and coarser k-meshes, the spin–orbit part in its multicollinear form, which we trust less, differed from the projected form's by a median of 21%, and had the other sign for 6. In the projected form, second variation came within 10% of self-consistent runs for 56 of the 58 of those that had both."}, "notes": ["With so heavy an element, second variation can be a third off a self-consistent result.", "The anisotropy is for 0 K, and includes the dipolar energy. We haven't tested the orbital moments against measurements.", "The remaining notes are on the crystal's structure and ground state.", "r²SCAN+U can choose the wrong magnetic order, or give one to a crystal that really has none."], "caution": "Some of these results are doubtful; see the notes after them.", "structure": {"cell": {"a": 5.099, "c": 9.709}, "sites": [["Y", "2b", 0, 0, 0], ["Cr", "2c", "1/3", "2/3", 0.25], ["Ta", "2d", "2/3", "1/3", 0.25], ["O", "12i", 0.0097, 0.366, 0.1404]], "relaxed_in": "r²SCAN+U (U = 1 eV on Cr)", "starting_structure": "a calculated one from the Open Quantum Materials Database"}, "values": {"anisotropy_constant_MJ_per_m3": -0.19, "anisotropy_energy_meV_per_magnetic_atom": -0.13, "easy_plane_at_right_angles_to": "c", "direction_is_clear_of_the_known_error": null, "field_that_turns_it_out_of_the_plane_T": 2.3, "spin_magnetisation_T": 0.21, "orbital_moments_μB": {"spins along c": {"Cr": -0.02}, "spins along [1 −1 0]": {"Cr": -0.036}}}, "ground_state": {"method": "r²SCAN+U", "program": "dft", "energy_above_hull_meV_per_atom": 84, "magnetic_order": "ferromagnetic"}, "notes_on_the_results": {"notes": ["These values may be far off, even in sign, since it is an insulator whose Cr has 2 of one spin's d orbitals, and none of the other's, over 80% full.", "Spin–orbit coupling is added to the collinear state by second variation. In r²SCAN the spin moments within atomic spheres are Cr 1.68 μB. This calculation leaves out the U, so its moments and gap differ from the ground state's. Without spin–orbit coupling, and on a rough k-mesh, the gap is about 0.3 eV.", "The spins come out lying in the plane at right angles to c. Along c they cost 0.132 meV per magnetic atom more, so K = −0.194 MJ/m³, to within about 0.001 from the k-points and their smearing. In our tests on insulators semilocal functionals have missed by as much as this K, so which direction is easiest is in some doubt.", "In meV per magnetic atom, the energy along [1 −1 0] less that along c is made of −0.130 from spin–orbit coupling in second variation and −0.003 from the dipolar fields between the atoms (without a sample's shape). Half the change in each element's spin–orbit energy is Y +0.000, Cr −0.214, Ta +0.100, O −0.019. That splits what two elements cause together equally between them, and would add up to the first part if second order were exact.", "Orbital moments are means over a site's atoms, projected on orthogonalised (Löwdin) atomic orbitals, in second variation, and positive where parallel to the atom's spin.", "As a magnet it has no easy axis, and so no magnetic hardness.", "The dipolar part is summed over the spin density of the run without spin–orbit coupling. It leaves out each atom's field on itself, taking an atom to be all the points that lie nearest to it. With touching spheres as the atoms, it would be −0.005 meV per magnetic atom, in place of −0.003.", "In its projected form, r²SCAN sees the spin density only along the direction that is being tested, so a tilt of the spins away from that direction has no exchange field.", "The finest k-mesh has 600 points, with a smearing of 0.05 eV. The directions are compared by their free energies at that smearing. The PAW data and the cutoff, of 594 eV, are the defaults of the DFT code.", "The remaining notes are on the crystal's structure and ground state.", "In our tests on oxides of tetravalent or pentavalent Cr, so narrow a gap in r²SCAN with a U was typically a quarter of HSE06's. So it may be several times too narrow, though the only one that we could set against measurement was too wide."]}, "run_times": {"this_property": ["r²SCAN single point (18 atoms, 75 k-points, spin-polarised): 30 s on 4 vCPUs (Intel Xeon).", "NumPy and SciPy, dipolar sum over the spin density: 17 s on 4 vCPUs (Intel Xeon).", "r²SCAN single point with force-theorem magnetic anisotropy, continued from the converged state (18 atoms, 75 k-points, 600-point k-mesh for the non-self-consistent bands, spin-polarised): 3.2 min on 4 vCPUs (Intel Xeon).", "Together these used 16 vCPU-minutes."]}}